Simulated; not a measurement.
{"formula": "FeTaO4", "space_group": "Pbcn", "property": "magnetic ordering temperature, exchange couplings and magnons", "method": {"name": "r²SCAN linear response, with a classical Monte Carlo", "program": "The DFT code and UppASD 6.0.2"}, "notes": ["These values belong to the calculated collinear order, which may well not be the real one, and another order would have others.", "The spins are turned slightly, with all the electrons free to relax, and the energy is mapped on E = −Σ J e·e over pairs of unit vectors, so a positive J favours parallel spins.", "The magnons are from linear spin-wave theory without anisotropy.", "The response leaves out the U with which the crystal was relaxed.", "The Curie–Weiss temperature is much rougher than an ordering temperature, and can have the wrong sign where couplings compete.", "A coupling's neighbours are the number of such pairs that an atom of its first site has, on average.", "With the same couplings, quantum spins S would have mean-field and Curie–Weiss temperatures (S + 1)/S times as large as these classical ones.", "The values leave out spin–orbit coupling.", "The remaining notes are on the crystal's structure and ground state.", "In our tests on oxides, the gap in r²SCAN with a U missed measured ones by 0.5 eV on average, and was about as often too wide as too narrow.", "r²SCAN+U can choose the wrong magnetic order, or give one to a crystal that really has none."], "caution": "Some of these results are doubtful; see the notes after them.", "values": {"neel_temperature_K": 197, "mean_field_temperature_K": 399, "curie_weiss_temperature_K": -427, "model_keeps_the_order": true, "magnon_bandwidth_meV": 44, "fastest_magnon_speed_km_per_s": 19, "slowest_magnon_speed_km_per_s": 2.7, "mean_spins_with_what_they_induce_μB": {"Fe": 4.88}, "chief_couplings": [{"pair": "Fe–Fe", "distance_Å": 3.66, "neighbours": 4, "spins": "opposed", "J_meV": -25.6}, {"pair": "Fe–Fe", "distance_Å": 5.03, "neighbours": 2, "spins": "parallel", "J_meV": -0.9}, {"pair": "Fe–Fe", "distance_Å": 6.22, "neighbours": 4, "spins": "opposed", "J_meV": -0.7}, {"pair": "Fe–Fe", "distance_Å": 6.22, "neighbours": 4, "spins": "opposed", "J_meV": -0.3}]}, "measured": ["Measured on FeTaO4 (P42/mnm): Curie-Weiss temperature -456 K.", "Measured on FeTaO4 (P42/mnm): Néel temperature 180 K."], "structure": {"cell": {"a": 4.678, "b": 5.633, "c": 10.066}, "sites": [["Fe", "4a", 0, 0, 0], ["Ta", "4c", 0, 0.332, 0.25], ["O", "8d", 0.2126, 0.2712, 0.0856], ["O", "8d", 0.2276, 0.0381, 0.3293]], "relaxed_in": "r²SCAN+U (U = 2.5 eV on Fe)", "starting_structure": "a calculated one from the Alexandria database"}, "ground_state": {"method": "r²SCAN+U", "program": "dft", "energy_above_hull_meV_per_atom": 10, "magnetic_order": "antiferromagnetic"}, "notes_on_the_results": {"notes": ["In this calculation it is an insulator.", "All of one atom's couplings add up to: Fe +103 meV. In such a sum each counts as positive where it favours this order. The model fades them out between 7 and 14 Å, and each sum is of the faded ones, though the chief couplings are given whole. In the model, parallel spins lie 107 meV per spin above this order, with the structure held.", "In the model this order is stable against every small turn, so no spiral, canting or other order lies lower.", "In one direction its order has next to no stiffness, since its layers or chains are hardly coupled or since couplings cancel, and a lone layer or chain of such spins never quite orders. So the Monte Carlo's figure is only an estimate: the temperature at which the order spreads across the finite sample that was simulated, or across one of its layers. Whether and where the real crystal orders would depend on its anisotropy and on quantum fluctuations, which are left out.", "The response is on a k-mesh of 90 points, with a smearing of 0.05 eV.", "For Cr, Mn, Fe and Ni, r²SCAN's couplings are usually too strong (judging by Alaei et al., arXiv:2504.15764). Classical spins order too low, which partly hides that in the temperature.", "The remaining notes are on the crystal's structure and ground state.", "The crystal lies 10 meV per atom above another structure of this formula, one from the Materials Project in space group P2/c."]}, "run_times": {"this_property": ["r²SCAN single point (24 atoms, 60 k-points, spin-polarised, light settings): 10 s on 16 vCPUs (Intel Xeon).", "r²SCAN single point with exchange couplings (24 atoms, 90 k-points, spin-polarised): 3.5 min on 16 vCPUs (Intel Xeon).", "UppASD, classical Heisenberg Monte Carlo temperature scan with the model's ground state and spin waves (4 spins and 336 couplings per cell, supercells of some thousands of spins): 4.0 min on 2 vCPUs (AMD EPYC).", "Together these used 66 vCPU-minutes."]}}